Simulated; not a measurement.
{"formula": "SiO2", "space_group": "P3_221", "property": "point defect", "of": {"defect": "As on Si's site"}, "method": {"name": "r²SCAN supercell at one k-point, searched from several starting structures in PBEsol, corrected for its size, and set against HSE06's band edges, with the energies of the states that are stable or nearly so from a larger supercell of 162 atoms", "program": "VASP 6.6.1, with our DFT code for the band edges and the permittivity, and pydefect 0.10.1 for the correction", "known_error": "Twenty donors' levels were 0.15 eV from measured ones on average, but the seven deeper than 0.1 eV were 0.4 off and the worst 1.4; formation energies were 0.5 eV off for Schottky and Frenkel pairs, nearly all in halides, and a like calculation of neutral oxygen vacancies was 0.8 eV off; those tests had no larger supercell."}, "notes": ["Charges from +1 to −1 were calculated, in a supercell of 72 atoms whose images lie 9.8 Å apart. There, at one mean-value k-point, away from Γ, VASP relaxed ten defect structures with PBEsol, and then, with r²SCAN, the best at each charge that the defect held. A relaxation stops, often at its first step in the second functional, once it is predicted to gain under 4 meV more in the first or 8 meV in the second, and that gain is counted. One that runs out of steps may have up to 50 meV left. The size correction (after Kumagai and Oba) uses a static permittivity of 4.4 to 4.6 by axis.", "The remaining notes are on the crystal's structure and ground state.", "The gap in r²SCAN is typically 20 to 30% too narrow, by our tests."], "caution": "Some of these results are doubtful; see the notes after them.", "values": {"host_band_gap_eV": 7.78, "stable_charges": [1, 0, -1], "transition_levels": [{"charges": "+1/0", "above_valence_band_eV": 4.21, "below_conduction_band_eV": 3.56}, {"charges": "0/-1", "above_valence_band_eV": 4.51, "below_conduction_band_eV": 3.27}], "formation_energy_with_fermi_level_at_valence_band_top_eV": {"+1": -2.26, "0": 1.96, "-1": 6.46}, "formation_energy_with_fermi_level_in_mid_gap_eV": 1.63, "growth_for_these_energies": {"favours_the_defect": "most", "chemical_potentials_from_elements_at_0_K_eV": {"As": -1.51, "Si": -6.86}, "in_equilibrium_with": ["solid AsO₂ from the Materials Project"]}, "unpaired_electrons": {"+1": 0, "0": 1, "-1": 0}, "capture_of_a_carrier": {"charge_before": 0, "captures": "hole", "zero_phonon_line_eV": 4.21, "relaxation_energy_eV": 2.44, "mean_phonon_energy_meV": 62, "huang_rhys_factor": 39.1, "classical_barrier_to_nonradiative_capture_eV": 0.32, "emission_peak_if_radiative_eV": 1.77, "emission_width_at_300_K_eV": 1.01}}, "structure": {"cell": {"a": 4.923, "c": 5.418}, "sites": [["Si", "3a", 0.4693, 0, "2/3"], ["O", "6c", 0.1448, 0.7315, 0.5483]], "relaxed_in": "r²SCAN", "starting_structure": "a measured one from the Crystallography Open Database"}, "ground_state": {"method": "r²SCAN", "program": "our DFT code", "energy_above_hull_meV_per_atom": 0, "magnetic_order": "none"}, "notes_on_the_results": {"notes": ["Aligned by the mean electrostatic potential, HSE06's valence-band top lies 0.88 eV below r²SCAN's, and its conduction-band bottom 0.30 eV above r²SCAN's, whose gap is 6.60 eV with the supercell's settings. Unless it is said below, a deep level stays put while those edges move, so its depth changes by that edge's shift.", "With r²SCAN, VASP also relaxed the states that are stable or nearly so in a larger supercell, of 162 atoms whose images lie 13.8 Å apart, and corrected them likewise. That changed their energies by +0.02 eV at +1, −0.07 eV at 0 and −0.11 eV at −1. The results include those changes, while the structures, the relaxation that follows a capture and any other state's energy are the first cell's. Counting from the valence-band top, the first cell alone gave (+1/0) at 4.30 eV; (0/−1) at 4.55 eV.", "At a charge of +1, it has 4 O at 1.69 Å, where Si had 4 O at 1.61 Å. At a charge of 0, with one unpaired electron and 87% of the atoms' spin on two O and one As, it has 4 O at 1.74 to 1.87 Å, where Si had 4 O at 1.61 Å. At a charge of −1, it has 4 O at 1.81 to 2.08 Å, where Si had 4 O at 1.61 Å, and lies 0.4 Å off the site, and one O atom has moved 1.0 Å off its site.", "At a charge of 0 the defect can capture a hole from the valence-band top, which frees 4.21 eV. The atoms then move, by 4.6 amu^½ Å in mass-weighted distance, and give 2.44 eV to phonons, so the emission peaks at 1.77 eV. Of that relaxation, 0.35 eV is the correction for the cell's size, mostly for the ions' polarisation beyond it. The motion and its forces are only those within the cell. By the forces that set off that motion, the phonons' mean energy is 62 meV, and so the Huang–Rhys factor is 39. That makes the band 0.92 eV wide at half its height in the cold, and 1.01 eV at 300 K. The two states' parabolas cross 0.32 eV up, which is the classical barrier to capture without light. Any error in HSE06's gap passes into these energies. Stiff modes rule the phonons' mean energy, so the Huang–Rhys factor is a lower bound. The hole is taken from its band's edge, though by this method it first traps itself in this crystal, by 0.68 eV, which would lower the zero-phonon line by as much. In our tests in GaN, this method's emission peaks were 0.15 to 0.9 eV too low.", "O₂ is taken as no richer than at 1000 K and 1 bar, and all else is at 0 K. With the Fermi level less than 2.26 eV above the valence-band top, or less than 1.32 eV below the conduction-band bottom, its energy is below zero, so it would form until it had pushed the Fermi level back.", "Only the nearest neighbours are listed, so longer bonds may be left out. HSE06 often makes so wide a gap too narrow, by a few tenths of an eV or, in the widest, by over 2 eV, so levels may lie further from one edge or both than is given, and one just inside the true gap may be missed. The edges' error also passes into the formation energies of charged states, and of those with a shallow or localised carrier."]}, "run_times": {"this_property": ["Our DFT code, r²SCAN single point (9 atoms, 5×5×5 k-mesh): 3 s on 4 vCPUs (AMD EPYC).", "Our DFT code, HSE06 single point with band energies (9 atoms, 4×4×4 k-mesh, bands at 3 k-points): 11 s on 16 vCPUs (AMD EPYC).", "Our DFT code, r²SCAN single point with band energies (9 atoms, 180 k-points, bands at 4 k-points): 4 s on 4 vCPUs (AMD EPYC).", "Our DFT code, r²SCAN DFPT Γ-point phonons, permittivity and Born charges with their ground state (9 atoms, 5×5×5 k-mesh, 5×5×5 k-mesh for the density and further k-points of its own for the field's response): 11 s on 16 vCPUs (AMD EPYC).", "pydefect, finite-size charge corrections, 13 runs: 2 to 3 s each on 4 vCPUs (AMD EPYC), summing to 29 s.", "Its runs, timed or not, include those on the perfect crystal, and any on an element, but not those behind its hull of competing phases."]}}